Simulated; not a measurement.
{"formula": "Sc3SbN2", "space_group": "P6_3/mmc", "property": "plasma frequency and Fermi velocity", "method": {"name": "r²SCAN", "program": "The DFT code and BoltzTraP2 26.3.1", "known_error": "In our tests on 28 metals, its plasma frequencies missed the measured ones by 13% in the median and were mostly too high, most of all in the magnets Fe and FeSn, at 1.7 and 2.6 times the measured."}, "notes": ["BoltzTraP2 interpolated the bands from 4376 irreducible k-points. The sums over the Fermi surface are at 300 K, without spin–orbit coupling. The plasma frequency is Drude's, unscreened. All electrons are taken to have one mean free path λ, which isn't calculated. Correlations that make electrons heavier are left out."], "values": {"plasma_frequency_eV": 4.83, "rms_fermi_velocity_1e5_m_per_s": 5.79, "resistivity_times_mean_free_path_1e-16_ohm_m2": 13.5, "lowest_plasma_frequency_eV": 3.22, "highest_plasma_frequency_eV": 5.46, "resistivity_times_mean_free_path_along_best_axis_1e-16_ohm_m2": 11.3, "resistivity_times_mean_free_path_along_worst_axis_1e-16_ohm_m2": 22.4}, "structure": {"cell": {"a": 3.294, "c": 19.064}, "sites": [["Sc", "2a", 0, 0, 0], ["Sc", "4f", "1/3", "2/3", 0.1277], ["Sb", "2b", 0, 0, 0.25], ["N", "4f", "1/3", "2/3", 0.5696]], "relaxed_in": "r²SCAN", "starting_structure": "a calculated one from the Open Quantum Materials Database"}, "ground_state": {"method": "r²SCAN", "program": "dft", "energy_above_hull_meV_per_atom": 156, "magnetic_order": "none"}, "notes_on_the_results": {"notes": ["The plasma frequency is 5.46 eV in the ab plane and 3.22 along c, with a root mean square of 4.83. On their own k-mesh, these sums have 0.40 states per eV and atom at the Fermi level.", "The resistivity times λ is 11.3 × 10⁻¹⁶ Ω m² in the ab plane and 22.4 along c, with a harmonic mean of 13.5."]}, "run_times": {"this_property": ["r²SCAN single point with band energies (12 atoms, 288 k-points, bands at 48 k-points): 17 s on 4 vCPUs (AMD EPYC).", "r²SCAN single point with band energies, 12 runs (12 atoms, 288 k-points): from 10 s (bands at 132 k-points) to 46 s (bands at 1,459 k-points) on 16 vCPUs, summing to 4.9 min.", "BoltzTraP2, band interpolation and Boltzmann transport, 5 runs (12 atoms): from 9 s (7 bands, 48 irreducible k-points) to 35 s (8 bands, 1,680 irreducible k-points) on 4 vCPUs (AMD EPYC), summing to 79 s.", "BoltzTraP2, band interpolation and Boltzmann transport (12 atoms, 8 bands, 4,376 irreducible k-points): 2.5 min on 32 vCPUs (AMD EPYC).", "Together these used 2.7 vCPU-hours."]}}